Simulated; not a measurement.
{"formula": "Ge(SO4)2", "space_group": "C2/m", "property": "refractive index and optical absorption", "method": {"name": "r²SCAN+rVV10 by independent particles, moved to HSE06's gap, without excitons, local fields, phonons or spin–orbit coupling", "program": "dft", "known_error": "In our tests on 54 crystals with direct gaps over 1.2 eV, it missed the refractive index measured below the gap by 3% on average, while Abbe numbers were about a quarter too high, and absorption near the edge was often only half the measured."}, "notes": ["Local fields would lower the index and the absorption most for light polarised perpendicular to its chains.", "The remaining notes are on the crystal's structure and ground state.", "The gap in r²SCAN+rVV10 is typically 20 to 30% too narrow, by our tests."], "caution": "The crystal's structure or ground state is in some doubt; see the notes after the results.", "values": {"refractive_index_at_long_wavelengths": 1.66, "electronic_permittivity": 2.75, "refractive_index_at_589_nm": 1.67, "refractive_index_at_589_nm_by_polarisation": {"along b": 1.59, "nearly perpendicular to the ab plane": 1.69, "at 8° from a": 1.73}, "birefringence_at_long_wavelengths": 0.138, "birefringence_at_589_nm": 0.144, "abbe_number": 67, "onset_of_direct_absorption_at_1_per_μm_eV": 6.3, "onset_above_band_gap_eV": 0.56, "onset_of_direct_absorption_at_10_per_μm_eV": 6.93, "direct_absorption_at_589_nm_per_μm": 0, "efficiency_of_an_ideal_solar_cell_0.5_μm_thick_by_direct_absorption_percent": 0.0}, "structure": {"cell": {"a": 9.197, "b": 6.678, "c": 4.444, "beta": 97.74}, "sites": [["Ge", "2a", 0, 0, 0], ["S", "4i", 0.1951, 0, 0.6543], ["O", "4i", 0.1628, 0, 0.3153], ["O", "4i", 0.3483, 0, 0.7441], ["O", "8j", 0.1105, 0.1731, 0.7811]], "relaxed_in": "r²SCAN+rVV10", "starting_structure": "a calculated one from the Alexandria database"}, "ground_state": {"method": "r²SCAN+rVV10", "program": "dft", "energy_above_hull_meV_per_atom": 91, "magnetic_order": "none"}, "notes_on_the_results": {"notes": ["Every transition is moved up by 1.27 eV, which makes the least direct gap 5.84 eV, as in HSE06. The band gap in HSE06 is 5.74 eV, and without phonons nothing is absorbed between the two.", "The transition across r²SCAN+rVV10's least direct gap, at Γ, is forbidden or nearly so: its Kane energy 2|p|²/m is under 0.01 eV. The first transition at that point whose mean Kane energy is 1 eV or more lies 1.28 eV higher.", "Direct absorption that is under 1 per μm, but can still matter in a thick piece, begins at the least direct gap of 5.84 eV.", "Some polarisation reaches 1 per μm at 6.11 eV, and at 6.83 eV all of them do, a spread of 0.72 eV. The first polarisation lies at 24° from c and the last along b, 90° apart.", "Up to 13 eV, the mean ε₂, smoothed by 0.1 eV, has peaks of 1.1 at 7.4 eV, 1.1 at 8.6 eV and 4.1 at 11.4 eV.", "The onsets share the error of HSE06's gap. In our tests on crystals other than halides to which it gave 4 to 6 eV, HSE06 missed 14 measured band gaps by 0.4 eV on average, nearly always too narrow, and 28 edges of absorption by as much, either way.", "The remaining notes are on the crystal's structure and ground state.", "Started from a learned potential's guess instead, DFT relaxes the crystal into another form, with space group C2/m and 12.98 Å³ per atom, which is 3 meV per atom lower.", "The crystal lies 91 meV per atom above another structure of this formula, one from our own calculations in space group P-3, whose strongest bonds, judged by their lengths, form layers."]}, "run_times": {"this_property": ["HSE06 single point with band energies (11 atoms, 45 k-points, bands at 6 k-points): 9 s on 16 vCPUs (AMD EPYC).", "r²SCAN+rVV10 single point with independent-particle optics (11 atoms, 147 k-points, 68 bands, k·p interpolation between the k-points): 18 s on 4 vCPUs (AMD EPYC).", "r²SCAN+rVV10 single point with independent-particle optics (11 atoms, 147 k-points, 1 k-point for the optics, 21 empty bands): 10 s on 4 vCPUs (AMD EPYC).", "Together these used 4.3 vCPU-minutes."]}}